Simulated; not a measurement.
{"formula": "Sr2Ag3AlGe4", "space_group": "P-4m2", "property": "orbital make-up of the electronic states", "method": {"name": "r²SCAN, with Löwdin's projections of the states", "program": "our DFT code", "known_error": "In our tests on 61 crystals, our DFT code and VASP agreed within 0.05 eV on a centre and 1 point on a share nine times in ten, but another choice of orbitals often changes a share by 10 to 60% of itself, and typically moves a centre by 0.1 eV, or by 0.3 for an early metal's d and 0.7 for a metal's p."}, "notes": ["Our DFT code projects the states on free atoms' orbitals, made orthogonal by Löwdin's method, and our own script averages over energy, so counts and shares are approximate.", "A shell's centre is the mean energy of the middle 80% of its filled states, over all its element's atoms, and its marks are the means around their 10% and 90% points. Its count includes its share of the bonds, so a formally empty shell has one too.", "Energies are from the Fermi level, and states are counted down to −12 eV, or −17 for Al 3p, Ge 4s and Ge 4p. A shell may have gaps between its marks, so its centre is a mean and needn't be a level. Weight in a distant band can pull a mark far out, and the centre too.", "Densities of states are of both spins, and are converged to about 5%, except beside narrow peaks and in dips. Those at the Fermi level are averaged over about 0.1 eV, so beside a steep edge they take in its tail.", "The rest of the states lies in shells that aren't named, such as most elements' outer s, or in no orbital, as between the atoms. Most metals' empty p shells aren't projected on, so their neighbours' counts and shares take in part of that weight.", "The empty d shell of Sr is projected on for the shares, and not for the counts.", "The d shell of Sr is wide enough to take in part of the neighbours' states, so its weight at the Fermi level can be too high."], "values": {"filled_shells": {"Ag 4d": {"electrons_per_atom": 9.8, "centre_eV": -5.35, "lower_mark_eV": -6.1, "upper_mark_eV": -4.1}, "Al 3p": {"electrons_per_atom": 2.1, "centre_eV": -4.19, "lower_mark_eV": -9.3, "upper_mark_eV": -1.2}, "Ge 4s": {"electrons_per_atom": 1.6, "centre_eV": -8.4, "lower_mark_eV": -10.4, "upper_mark_eV": -2.9}, "Ge 4p": {"electrons_per_atom": 3.3, "centre_eV": -2.75, "lower_mark_eV": -6.2, "upper_mark_eV": -0.6}}, "states_at_the_fermi_level_per_eV_per_atom": 0.26, "mean_states_per_eV_per_atom_in_ranges_from_the_fermi_level": {"−1.5 to 0 eV": 0.41, "−0.3 to 0 eV": 0.33, "0 to 0.3 eV": 0.24, "0 to 1.5 eV": 0.21}, "shares_at_the_fermi_level_percent": {"Ge 4p": 60, "Sr 4d": 15, "Ag 4d": 9, "Ge 4s": 6, "Al 3p": 2, "the rest": 7}, "states_at_the_fermi_level_per_eV_per_atom_of_its_element": {"Sr 4d": 0.2, "Ag 4d": 0.077, "Al 3p": 0.052, "Ge 4s": 0.037, "Ge 4p": 0.39}}, "structure": {"cell": {"a": 4.307, "c": 11.555}, "sites": [["Sr", "2g", 0, 0.5, 0.2513], ["Ag", "1a", 0, 0, 0], ["Ag", "2g", 0, 0.5, 0.6399], ["Al", "1b", 0.5, 0.5, 0], ["Ge", "1c", 0.5, 0.5, 0.5], ["Ge", "1d", 0, 0, 0.5], ["Ge", "2g", 0, 0.5, 0.8642]], "relaxed_in": "r²SCAN", "starting_structure": "a calculated one from the Alexandria database"}, "ground_state": {"method": "r²SCAN", "program": "our DFT code", "energy_above_hull_meV_per_atom": 57, "magnetic_order": "none"}, "notes_on_the_results": {"notes": ["Within 1.5 eV of the Fermi level the density of states, per eV and atom and averaged over about 0.1 eV, is highest (0.61) at the lower end of that range. Within 1.5 eV of the Fermi level it is lowest (0.11) at +0.80 eV."]}, "run_times": {"this_property": ["Our DFT code, r²SCAN single point with density of states, 2 runs (10 atoms, 192 k-points, 1,350-point k-mesh for the density of states): 25 to 35 s each on 16 vCPUs (AMD EPYC).", "Of these, the runs added for the analysis of the shells (methods run: r²SCAN) used 9.3 vCPU-minutes.", "Of these, the runs added for the analysis of the Fermi level (methods run: r²SCAN) used 6.7 vCPU-minutes.", "A calculation may also rest on runs that weren't added for it."]}}